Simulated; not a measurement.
{"formula": "CrFeCo14", "space_group": "P4/mmm", "property": "plasma frequency and Fermi velocity", "method": {"name": "r²SCAN", "program": "The DFT code and BoltzTraP2 26.3.1", "known_error": "In our tests on 28 metals, its plasma frequencies missed the measured ones by 13% in the median and were mostly too high, most of all in the magnets Fe and FeSn, at 1.7 and 2.6 times the measured."}, "notes": ["BoltzTraP2 interpolated the bands from 735 irreducible k-points. The sums over the Fermi surface are at 300 K, without spin–orbit coupling. The plasma frequency is Drude's, unscreened. All electrons are taken to have one mean free path λ, which isn't calculated. Correlations that make electrons heavier are left out.", "These are the figures of the magnetic order that is given, and can change much with that order.", "The remaining notes are on the crystal's structure and ground state.", "r²SCAN puts the magnetic metals Cr, Fe and Co too low in energy beside many of their compounds, so one that has been made can seem unstable, most of all where that element is among its competing phases.", "r²SCAN can give a metal moments that are too large, or that the real one lacks, and can choose the wrong order."], "structure": {"cell": {"a": 5.002, "c": 7.055}, "sites": [["Cr", "1a", 0, 0, 0], ["Fe", "1c", 0.5, 0.5, 0], ["Co", "1b", 0, 0, 0.5], ["Co", "1d", 0.5, 0.5, 0.5], ["Co", "2e", 0, 0.5, 0.5], ["Co", "2f", 0, 0.5, 0], ["Co", "8r", 0.2502, 0.2502, 0.254]], "relaxed_in": "r²SCAN", "starting_structure": "a calculated one from the Alexandria database"}, "values": {"plasma_frequency_eV": 3.84, "rms_fermi_velocity_1e5_m_per_s": 3.11, "resistivity_times_mean_free_path_1e-16_ohm_m2": 13.5, "lowest_plasma_frequency_eV": 3.71, "highest_plasma_frequency_eV": 3.91, "resistivity_times_mean_free_path_along_best_axis_1e-16_ohm_m2": 13.3, "resistivity_times_mean_free_path_along_worst_axis_1e-16_ohm_m2": 13.5, "spin_polarisation_of_current_percent": 38}, "ground_state": {"method": "r²SCAN", "program": "dft", "energy_above_hull_meV_per_atom": 84, "magnetic_order": "ferrimagnetic"}, "notes_on_the_results": {"notes": ["The plasma frequency is 3.91 eV in the ab plane and 3.71 along c, with a root mean square of 3.84.", "The resistivity times λ is 13.5 × 10⁻¹⁶ Ω m² in the ab plane and 13.3 along c, with a harmonic mean of 13.5.", "The mean plasma frequency is 3.19 eV for the majority spin and 2.13 eV for the minority spin, which add in squares. In these sums the two spins have 0.10 and 0.54 states per eV and atom, with root-mean-square velocities of 6.48 and 1.89 × 10⁵ m/s. With one relaxation time, the current's spin polarisation is 38%, in favour of the majority spin."]}, "run_times": {"this_property": ["r²SCAN single point with band energies, 13 runs (16 atoms, 1,210 k-points, spin-polarised): from 48 s (bands at 245 k-points) to 2.4 min (bands at 140 k-points) on 16 vCPUs, summing to 22 min.", "BoltzTraP2, band interpolation and Boltzmann transport, 4 runs (16 atoms): from 13 s (28 bands, 54 irreducible k-points) to 22 s (29 bands, 735 irreducible k-points) on 4 vCPUs (AMD EPYC), summing to 67 s.", "Together these used 5.9 vCPU-hours."]}}